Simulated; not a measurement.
{"formula": "Ag2MnSnSe4", "space_group": "Pmn2_1", "property": "phonon spectrum", "method": {"name": "harmonic phonons by finite displacements in r²SCAN+rVV10", "program": "The DFT code for the forces and phonopy 4.13 for the interpolation, with our own scripts for the force constants and sums", "known_error": "In our tests of r²SCAN on magnetic insulators, mostly with a U, the highest optical frequency at Γ, without any longitudinal shift, was typically 1% from the measured one and at worst 35% (17 crystals), and the entropy, which lacks the spins' part, up to 22% too low (4)."}, "notes": ["The force constants are from frozen waves at 8 distinct wavevectors, on a superlattice that is at least 13 Å across.", "Its magnetic state has less symmetry than its space group, as has any distortion that comes with it, which can split modes, and where it makes two kinds of one named point, the softer is listed.", "The sums over the modes are given whether or not the crystal survives to each temperature, and leave out anharmonicity, thermal expansion and the spins' part.", "An instability between the calculated wavevectors could be missed, as could a weak one to a uniform strain.", "The Debye temperature is that of a Debye spectrum with the same mean frequency, and can lie far from the usual one, which rests on the sound waves.", "The dispersion's lines are in the reciprocal axes of the conventional cell, and run from Γ up to the wave that doubles the primitive cell. A point with * is interpolated, which is least sure for the lowest branches, and can make a real mode imaginary. The moments make some equivalent directions unlike. Each line is only one of those, and its indices don't say which. Without the LO–TO splitting, its longitudinal modes may be too low at ζ = 0, and any interpolated point is less sure.", "Wavevectors q are in the reciprocal axes of the conventional cell.", "The values leave out spin–orbit coupling.", "The remaining notes are on the crystal's structure and ground state.", "Another structure of this formula, one from our own calculations in space group I-4, lies 7 meV per atom below the crystal.", "Without a U, the gap in r²SCAN+rVV10 of a compound with moments on an open d shell can be several times too narrow.", "r²SCAN+rVV10 can choose the wrong magnetic order, or give one to a crystal that really has none."], "caution": "Some of these results are doubtful; see the notes after them.", "structure": {"cell": {"a": 8.223, "b": 7.402, "c": 6.976}, "sites": [["Ag", "4b", 0.2549, 0.1804, 0], ["Mn", "2a", 0, 0.6579, 0.026], ["Sn", "2a", 0, 0.3339, 0.5194], ["Se", "2a", 0, 0.3417, 0.1538], ["Se", "2a", 0, 0.6492, 0.663], ["Se", "4b", 0.2477, 0.8409, 0.1276]], "relaxed_in": "r²SCAN+rVV10", "starting_structure": "a calculated one from the Materials Project"}, "values": {"has_imaginary_modes": false, "highest_frequency_cm-1": 250, "optical_frequencies_at_gamma_cm-1": [19, 27, 29, 32, 36, 36, 41, 43, 48, 49, 57, 59, 65, 66, 90, 105, 107, 119, 121, 125, 126, 137, 139, 145, 152, 155, 156, 163, 163, 170, 177, 186, 186, 200, 201, 208, 211, 220, 222, 224, 227, 227, 232, 234, 235], "frequencies_at_zone_boundary_cm-1": {"q = (0, 1/2, 0)": [18, 19, 25, 26, 29, 29, 30, 30, 36, 40, 48, 52, 53, 60, 62, 63, 72, 75, 103, 109, 117, 117, 125, 131, 139, 139, 149, 152, 156, 156, 160, 167, 171, 173, 184, 187, 200, 202, 209, 210, 220, 222, 222, 224, 227, 232, 236, 250], "q = (0, 0, 1/2)": [19, 19, 27, 27, 28, 28, 36, 36, 36, 36, 43, 43, 49, 49, 60, 60, 86, 86, 110, 110, 118, 118, 119, 119, 138, 138, 153, 153, 163, 163, 165, 165, 169, 169, 185, 185, 201, 201, 210, 210, 222, 222, 227, 227, 232, 232, 238, 238], "q = (0, 1/2, 1/2)": [21, 21, 26, 26, 34, 34, 36, 36, 40, 40, 44, 44, 49, 49, 55, 55, 94, 94, 104, 104, 117, 117, 121, 121, 139, 139, 154, 154, 159, 159, 167, 167, 167, 167, 186, 186, 201, 201, 209, 209, 222, 222, 224, 224, 234, 234, 240, 240], "q = (1/2, 1/2, 0)": [22, 22, 25, 25, 29, 29, 39, 39, 50, 50, 52, 52, 60, 60, 64, 64, 83, 83, 98, 98, 111, 111, 128, 128, 146, 146, 147, 147, 156, 156, 163, 163, 168, 168, 182, 182, 206, 206, 210, 210, 222, 222, 224, 224, 233, 233, 239, 239], "q = (1/2, 0, 0)": [23, 23, 27, 27, 33, 33, 35, 35, 40, 40, 53, 53, 61, 61, 64, 64, 77, 77, 104, 104, 115, 115, 125, 125, 143, 143, 148, 148, 159, 159, 162, 162, 169, 169, 184, 184, 206, 206, 212, 212, 222, 222, 226, 226, 232, 232, 236, 236], "q = (1/2, 1/2, 1/2)": [23, 23, 27, 27, 32, 32, 39, 39, 42, 42, 48, 48, 58, 59, 66, 66, 99, 100, 108, 108, 109, 109, 115, 115, 148, 148, 151, 151, 159, 159, 162, 162, 166, 166, 182, 182, 207, 207, 210, 210, 223, 223, 227, 227, 232, 232, 237, 237], "q = (1/2, 0, 1/2)": [24, 24, 27, 27, 35, 35, 37, 37, 40, 40, 47, 47, 58, 58, 66, 66, 90, 91, 105, 105, 114, 114, 116, 116, 148, 148, 152, 152, 162, 162, 164, 164, 164, 164, 183, 183, 206, 207, 211, 212, 222, 222, 227, 227, 230, 230, 238, 238]}, "dispersion_cm-1": {"(ζ, 0, 0)": {"ζ = 0": [0, 0, 0, 19, 27, 29, 32, 36, 36, 41, 43, 48, 49, 57, 59, 65, 66, 90, 105, 107, 119, 121, 125, 126, 137, 139, 145, 152, 155, 156, 163, 163, 170, 177, 186, 187, 200, 201, 208, 211, 220, 222, 223, 227, 227, 232, 234, 235], "ζ = 1/4*": [12, 12, 25, 25, 30, 33, 36, 38, 38, 43, 48, 50, 52, 56, 60, 65, 67, 90, 98, 112, 115, 118, 125, 125, 139, 143, 145, 151, 153, 159, 162, 164, 168, 174, 185, 186, 204, 206, 208, 212, 222, 222, 225, 227, 230, 232, 233, 236], "ζ = 1/2": [23, 23, 27, 27, 33, 33, 35, 35, 40, 40, 53, 53, 61, 61, 64, 64, 77, 77, 104, 104, 115, 115, 125, 125, 143, 143, 148, 148, 159, 159, 162, 162, 169, 169, 184, 184, 206, 206, 212, 212, 222, 222, 226, 226, 232, 232, 236, 236]}, "(0, ζ, 0)": {"ζ = 0": [0, 0, 0, 19, 27, 29, 32, 36, 36, 41, 43, 48, 49, 57, 59, 65, 66, 90, 105, 107, 119, 121, 125, 126, 137, 139, 145, 152, 155, 156, 163, 163, 170, 177, 186, 187, 200, 201, 208, 211, 220, 222, 223, 227, 227, 232, 234, 235], "ζ = 1/4*": [12, 14, 20, 27, 31, 31, 32, 35, 38, 38, 42, 48, 50, 54, 61, 64, 66, 88, 104, 111, 112, 121, 125, 130, 138, 139, 146, 153, 155, 157, 161, 166, 170, 175, 184, 187, 200, 201, 208, 211, 220, 222, 224, 225, 227, 233, 235, 243], "ζ = 1/2": [18, 19, 25, 26, 29, 29, 30, 30, 36, 40, 48, 52, 53, 60, 62, 63, 72, 75, 103, 109, 117, 117, 125, 131, 139, 139, 149, 152, 156, 156, 160, 167, 171, 173, 184, 187, 200, 202, 209, 210, 220, 222, 222, 224, 227, 232, 236, 250]}, "(0, 0, ζ)": {"ζ = 0": [0, 0, 0, 19, 27, 29, 32, 36, 36, 41, 43, 48, 49, 57, 59, 65, 66, 90, 105, 107, 119, 121, 125, 126, 137, 139, 145, 152, 155, 156, 163, 163, 170, 177, 186, 187, 200, 201, 208, 211, 220, 222, 223, 227, 227, 232, 234, 235], "ζ = 1/4*": [14, 16, 20, 28, 29, 30, 34, 37, 39, 41, 43, 44, 48, 53, 59, 62, 62, 94, 109, 112, 116, 119, 121, 122, 138, 139, 148, 156, 158, 158, 165, 165, 168, 174, 185, 187, 201, 201, 209, 213, 220, 223, 224, 228, 229, 233, 236, 236], "ζ = 1/2": [19, 19, 27, 27, 28, 28, 36, 36, 36, 36, 43, 43, 49, 49, 60, 60, 86, 86, 110, 110, 118, 118, 119, 119, 138, 138, 153, 153, 163, 163, 165, 165, 169, 169, 185, 185, 201, 201, 210, 210, 222, 222, 227, 227, 232, 232, 238, 238]}}, "density_of_states": {"bin_width_cm-1": 20, "percent_of_modes": [1, 16, 12, 5, 3, 9, 4, 10, 9, 4, 8, 16, 1]}, "mean_frequency_cm-1": 127, "mean_frequency_by_element_cm-1": {"Ag": 74, "Mn": 157, "Sn": 139, "Se": 143}, "debye_temperature_of_the_mean_frequency_K": 244, "widest_gap_cm-1": 12, "branch_groups": [{"branches": 24, "range_cm-1": [0, 131], "kinetic_energy_percent": {"Ag": 41, "Se": 35, "Sn": 14, "Mn": 10}}, {"branches": 12, "range_cm-1": [137, 188], "kinetic_energy_percent": {"Se": 80, "Ag": 18}}, {"branches": 4, "range_cm-1": [200, 213], "kinetic_energy_percent": {"Mn": 52, "Se": 46}}, {"branches": 8, "range_cm-1": [220, 250], "kinetic_energy_percent": {"Se": 52, "Sn": 32, "Mn": 16}}], "zero_point_energy_meV_per_atom": 23.6, "vibrational_free_energy_meV_per_atom": {"50 K": 22, "100 K": 14, "200 K": -15, "298 K": -55, "600 K": -221, "1000 K": -501}, "vibrational_entropy_J_per_K_mol_atoms": {"50 K": 9.5, "100 K": 19.7, "200 K": 34.2, "298 K": 43.6, "600 K": 60.7, "1000 K": 73.3}, "isochoric_heat_capacity_J_per_K_mol_atoms": {"50 K": 11.2, "100 K": 18.4, "200 K": 22.8, "298 K": 24.0, "600 K": 24.7, "1000 K": 24.9}, "isochoric_specific_heat_at_298_K_J_per_g_K": 0.272, "mean_on_site_force_constant_N_per_m": {"Ag": 51, "Mn": 96, "Sn": 183, "Se": 116}, "rms_displacement_along_one_axis_at_298_K_Å": {"Ag": 0.211, "Mn": 0.153, "Sn": 0.128, "Se": 0.152}, "rms_displacement_along_one_axis_at_0_K_Å": {"Ag": 0.058, "Mn": 0.055, "Sn": 0.042, "Se": 0.049}, "rms_displacement_by_axis_at_298_K_Å": {"Ag": {"a": 0.234, "b": 0.208, "c": 0.19}, "Mn": {"a": 0.145, "b": 0.162, "c": 0.152}, "Sn": {"a": 0.128, "b": 0.132, "c": 0.124}, "Se": {"a": 0.163, "b": 0.147, "c": 0.144}}}, "ground_state": {"method": "r²SCAN+rVV10", "program": "dft", "energy_above_hull_meV_per_atom": 22, "magnetic_order": "antiferromagnetic"}, "notes_on_the_results": {"notes": ["No Born charges could be had, so the LO–TO splitting is left out near Γ, and the top of each band of modes may be too low. So may the highest frequency, and any gap between the bands may be too wide or not be real.", "The zone's boundary is listed only where a wave doubles the cell. The softest mode there has 42% of its kinetic energy on Ag, 39% on Se and 14% on Sn, and moves the atoms mostly along a. Ag moves furthest.", "The forces are those of its calculated antiferromagnetic order at 0 K."]}, "run_times": {"this_property": ["r²SCAN+rVV10 single point, 217 runs (spin-polarised): from 48 s (32 atoms, 64 k-points) to 10 min (64 atoms, 32 k-points) on 16 vCPUs, summing to 13 h.", "PBEsol+U single point, 3 runs (32 atoms, spin-polarised): from 9 s (16 k-points) to 64 s (120 k-points) on 16 vCPUs, summing to 91 s.", "PBEsol+U search for the lowest filling of the orbitals (32 atoms, 4 k-points, spin-polarised, light settings): 2.0 min on 4 vCPUs (Intel Xeon).", "PBEsol+U relaxation, 2 runs (32 atoms, spin-polarised): 81 s (32 k-points, 6 steps) and 1.7 min (54 k-points, 2 steps) on 16 vCPUs (Intel Xeon).", "PBEsol+U single point with band energies, 3 runs (32 atoms, 120 k-points, spin-polarised): from 2.2 min (bands at 5 k-points) to 5.7 min (bands at 104 k-points) on 16 vCPUs (Intel Xeon), summing to 10 min.", "phonopy, phonon spectrum and thermal properties from given force constants (16 atoms): 1 s on 4 vCPUs (AMD EPYC).", "phonopy, phonon density of states from given force constants (16 atoms): 1 s on 4 vCPUs (AMD EPYC).", "phonopy, phonon dispersion from given force constants (16 atoms): 1 s on 4 vCPUs (AMD EPYC).", "Together these used 211 vCPU-hours."]}}